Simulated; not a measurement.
{"formula": "CuTa2O6", "space_group": "Imm2", "property": "refractive index and optical absorption", "method": {"name": "r²SCAN by independent particles, moved to HSE06's gap, without excitons, local fields, phonons or spin–orbit coupling", "program": "dft", "known_error": "We have no test on magnets, and in our tests on 54 other crystals with direct gaps over 1.2 eV, it missed the refractive index measured below the gap by 3% on average."}, "notes": ["The onsets share the error of HSE06's gap. In our tests on nine magnetic oxides of copper, HSE06's gap was always wider than the measured one, by 1.4 eV on average.", "The remaining notes are on the crystal's structure and ground state.", "r²SCAN can choose the wrong magnetic order, or give one to a crystal that really has none."], "caution": "Some of these results are doubtful; see the notes after them.", "values": {"refractive_index_at_long_wavelengths": 2.14, "electronic_permittivity": 4.59, "refractive_index_at_589_nm": 2.21, "refractive_index_at_589_nm_by_polarisation": {"along a": 2.23, "along b": 2.32, "along c": 2.07}, "birefringence_at_long_wavelengths": 0.214, "birefringence_at_589_nm": 0.253, "abbe_number": 23, "onset_of_direct_absorption_at_1_per_μm_eV": 3.56, "onset_above_band_gap_eV": 0.03, "onset_of_direct_absorption_at_10_per_μm_eV": 3.83, "direct_absorption_at_589_nm_per_μm": 0, "efficiency_of_an_ideal_solar_cell_0.5_μm_thick_by_direct_absorption_percent": 1.0}, "structure": {"cell": {"a": 5.654, "b": 7.418, "c": 5.178}, "sites": [["Cu", "2a", 0, 0, 0], ["Ta", "4d", 0, 0.2534, 0.4224], ["O", "2a", 0, 0, 0.5693], ["O", "2b", 0, 0.5, 0.3099], ["O", "8e", 0.2247, 0.1853, 0.1301]], "relaxed_in": "r²SCAN", "starting_structure": "a calculated one from the Materials Project"}, "ground_state": {"method": "r²SCAN", "program": "dft", "energy_above_hull_meV_per_atom": 69, "magnetic_order": "antiferromagnetic"}, "notes_on_the_results": {"notes": ["Every transition is moved up by 2.17 eV, which makes the least direct gap 3.54 eV, as in HSE06. That is also its band gap.", "The transition across r²SCAN's least direct gap is forbidden or nearly so: its Kane energy 2|p|²/m is under 0.01 eV. The first transition at that point whose mean Kane energy is 1 eV or more lies 2.51 eV higher.", "Some polarisation reaches 1 per μm at 3.54 eV, and at 3.67 eV all of them do, a spread of 0.13 eV. By axis, it is first reached at 3.65 eV along a, 3.54 eV along b and 3.67 eV along c.", "Up to 11 eV, the mean ε₂, smoothed by 0.1 eV, has peaks of 1.8 at 4.0 eV, 5.8 at 6.7 eV and 6.3 at 7.4 eV.", "The shift exceeds the gap that it corrects, so the strength of the absorption near the edge is uncertain. Where that absorption is strong, the index is uncertain too, even at long wavelengths. In a magnet one shift for all transitions is crude, and those within an ion's own shell, which colour many such crystals, are missing.", "The remaining notes are on the crystal's structure and ground state.", "Another structure of this formula, one from OQMD in space group Pmmm, lies 67 meV per atom below the crystal.", "Another structure of this formula, one from the Materials Project in space group P4_2/mnm, lies 29 meV per atom below the crystal.", "Without a U, the gap in r²SCAN of a compound with moments on an open d shell can be several times too narrow."]}, "run_times": {"this_property": ["HSE06 single point with band energies (36 atoms, 16 k-points, bands at 2 k-points, spin-polarised): 1.7 min on 16 vCPUs (AMD EPYC).", "r²SCAN single point with independent-particle optics (36 atoms, 96 k-points, 48-point k-mesh for the optics, 300 bands, k·p interpolation between the k-points, spin-polarised): 2.4 min on 16 vCPUs (AMD EPYC).", "r²SCAN single point with independent-particle optics (36 atoms, 96 k-points, 1 k-point for the optics, 85 empty bands, spin-polarised): 91 s on 16 vCPUs (Intel Xeon).", "Together these used 89 vCPU-minutes."]}}